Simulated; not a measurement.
{"formula": "USbS4", "space_group": "C2/m", "property": "effective masses", "method": {"name": "r²SCAN+rVV10 without spin–orbit coupling or phonons, as the bare bands' conductivity masses, averaged over each edge's carriers at 300 K", "program": "The DFT code and BoltzTraP2 26.3.1"}, "notes": ["The layers lie in the bc plane.", "A carrier's mass is the harmonic mean over directions.", "The distance to the next band is the least at one k-point, among the states within 0.1 eV of the edge.", "The masses are averaged over magnetic domains.", "The moments are held in their order, which a real crystal may have lost at 300 K. Another order, even of nearly the same energy, can halve or double a heavy mass.", "In reality an actinide's 5f bands are much changed by spin–orbit coupling and by correlation, which are left out, so the figures for any edge that is made of them are only a rough guide.", "The remaining notes are on the crystal's structure and ground state.", "A partly filled 5f shell has several states in r²SCAN, and a calculation can end in one that is up to 0.1 eV per atom above the lowest, with another gap and another ranking of the magnetic orders.", "The ground state's moments on uranium are the spins alone, without the orbital moments that spin–orbit coupling brings. The real moments on uranium, and their order, may be quite different, or they may vanish.", "r²SCAN puts the filled 5f levels of uranium too high and the empty ones too low, so the real gap may be much wider than r²SCAN's.", "With spin–orbit coupling a gap in r²SCAN+rVV10 is usually too narrow, so it needn't be nearer the real one than the gap without.", "r²SCAN+rVV10 can choose the wrong magnetic order, or give one to a crystal that really has none."], "caution": "Some of these results are doubtful; see the notes after them.", "values": {"electron_mass_mₑ": 8.6, "electron_masses_by_direction_mₑ": {"at 14° from c": 5.1, "along b": 11, "at 14° from the normal to the bc plane": 16}, "electron_mass_within_layers_mₑ": 7.2, "electron_density_of_states_mass_mₑ": 10, "effective_density_of_conduction_states_at_300_K_per_cm3": 8.3e+20, "distance_to_the_next_conduction_band_of_its_spin_eV": 0.08, "hole_mass_mₑ": 0.85, "hole_masses_by_direction_mₑ": {"at 13° from c": 0.48, "along b": 1.0, "at 13° from the normal to the bc plane": 2.3}, "hole_mass_within_layers_mₑ": 0.67, "hole_density_of_states_mass_mₑ": 1.9, "effective_density_of_valence_states_at_300_K_per_cm3": 6.6e+19, "distance_to_the_next_valence_band_of_its_spin_eV": 0.02}, "structure": {"cell": {"a": 13.374, "b": 3.976, "c": 6.849, "beta": 120.68}, "sites": [["U", "2a", 0, 0, 0], ["Sb", "2d", 0, 0.5, 0.5], ["S", "4i", 0.1214, 0, 0.8045], ["S", "4i", 0.3786, 0, 0.7211]], "relaxed_in": "r²SCAN+rVV10", "starting_structure": "a calculated one from the Alexandria database"}, "ground_state": {"method": "r²SCAN+rVV10", "program": "dft", "energy_above_hull_meV_per_atom": 74, "magnetic_order": "antiferromagnetic"}, "notes_on_the_results": {"notes": ["The gap of these bands, 0.82 eV, is well under HSE06's, 1.51, so their edges may be other states than the real ones, or have other shapes.", "The magnetic cell is twice as large as the crystal's primitive cell. That folds the bands, so the next band can be the same one, brought from another wavevector."], "on_the_method": {"known_error": "We have no test on magnets or on bands as narrow as its electrons', whose masses depend strongly on the functional, and whose real carriers often hop as small polarons."}}, "run_times": {"this_property": ["r²SCAN+rVV10 single point with band energies, 6 runs (12 atoms, 150 k-points, spin-polarised): from 24 s (bands at 2 k-points) to 67 s (bands at 320 k-points) on 16 vCPUs, summing to 4.7 min.", "BoltzTraP2, band interpolation and Boltzmann transport (12 atoms, 10 bands, 609 irreducible k-points): 9 s on 4 vCPUs (Intel Xeon).", "Together these used 76 vCPU-minutes."]}}